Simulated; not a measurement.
{"formula": "YRh4Ga6", "space_group": "P-6m2", "property": "orbital make-up of the electronic states", "method": {"name": "r²SCAN, with Löwdin's projections of the states", "program": "our DFT code", "known_error": "In our tests on 61 crystals, our DFT code and VASP agreed within 0.05 eV on a centre and 1 point on a share nine times in ten, but another choice of orbitals often changes a share by 10 to 60% of itself, and typically moves a centre by 0.1 eV, or by 0.3 for an early metal's d and 0.7 for a metal's p."}, "notes": ["Our DFT code projects the states on free atoms' orbitals, made orthogonal by Löwdin's method, and our own script averages over energy, so counts and shares are approximate.", "A shell's centre is the mean energy of the middle 80% of its filled states, over all its element's atoms, and its marks are the means around their 10% and 90% points. Its count includes its share of the bonds, so a formally empty shell has one too.", "Energies are from the Fermi level, and states are counted down to −12 eV, or −17 for Y 4d, Ga 4s and Ga 4p. A shell may have gaps between its marks, so its centre is a mean and needn't be a level. Weight in a distant band can pull a mark far out, and the centre too.", "Densities of states are of both spins, and are converged to about 5%, except beside narrow peaks and in dips. Those at the Fermi level are averaged over about 0.1 eV, so beside a steep edge they take in its tail.", "The rest of the states lies in shells that aren't named, such as most elements' outer s, or in no orbital, as between the atoms. Most metals' empty p shells aren't projected on, so their neighbours' counts and shares take in part of that weight.", "The d shell of Y is wide enough to take in part of the neighbours' states, so its weight in the filled states and at the Fermi level can be too high."], "values": {"filled_shells": {"Y 4d": {"electrons_per_atom": 1.9, "centre_eV": -2.6, "lower_mark_eV": -6.7, "upper_mark_eV": -0.4}, "Rh 4d": {"electrons_per_atom": 8.4, "centre_eV": -2.68, "lower_mark_eV": -4.8, "upper_mark_eV": -1.2}, "Ga 4s": {"electrons_per_atom": 1.1, "centre_eV": -6.84, "lower_mark_eV": -9.6, "upper_mark_eV": -2.5}, "Ga 4p": {"electrons_per_atom": 2.0, "centre_eV": -3.79, "lower_mark_eV": -8.1, "upper_mark_eV": -0.8}}, "states_at_the_fermi_level_per_eV_per_atom": 0.36, "mean_states_per_eV_per_atom_in_ranges_from_the_fermi_level": {"−1.5 to 0 eV": 0.52, "−0.3 to 0 eV": 0.33, "0 to 0.3 eV": 0.41, "0 to 1.5 eV": 0.36}, "shares_at_the_fermi_level_percent": {"Ga 4p": 40, "Rh 4d": 38, "Y 4d": 11, "Ga 4s": 6, "the rest": 5}, "states_at_the_fermi_level_per_eV_per_atom_of_its_element": {"Y 4d": 0.44, "Rh 4d": 0.38, "Ga 4s": 0.04, "Ga 4p": 0.26}}, "structure": {"cell": {"a": 7.313, "c": 3.829}, "sites": [["Y", "1a", 0, 0, 0], ["Rh", "1c", "1/3", "2/3", 0], ["Rh", "3k", 0.7973, 0.2027, 0.5], ["Ga", "3j", 0.5335, 0.4665, 0], ["Ga", "3k", 0.1941, 0.8059, 0.5]], "relaxed_in": "r²SCAN", "starting_structure": "a calculated one from the Alexandria database"}, "ground_state": {"method": "r²SCAN", "program": "our DFT code", "energy_above_hull_meV_per_atom": 98, "magnetic_order": "none"}, "notes_on_the_results": {"notes": ["Within 1.5 eV of the Fermi level the density of states, per eV and atom and averaged over about 0.1 eV, is highest (0.77) at the lower end of that range. Within 1.5 eV of the Fermi level it is lowest (0.25) at +1.35 eV."]}, "run_times": {"this_property": ["Our DFT code, r²SCAN single point with density of states (11 atoms, 324 k-points, 2,057-point k-mesh for the density of states): 25 s on 16 vCPUs (AMD EPYC)."]}}